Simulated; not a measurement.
{"material": "amorphous SiO₂/largely crystalline HfO₂ with an oxide layer of Sr, at 3.6×10¹⁴ cations/cm²", "family": "thinner and thicker dipole layers between amorphous silica and largely crystalline hafnia", "design": {"dopant": "Sr", "codopant": null, "share": 50, "cations": 4}, "added_cations_1e14_per_cm2": {"Sr": 3.63}, "method": "Learned potentials made this structure. NEP89 quenched the two films, and PET-MAD relaxed them, and then, with every mass set to 25 u, melted the middle of the stack at 5000 K, held it at 3200 K for 4.5 ps, cooled it to 1400 K in 9 ps and then to 100 K, and relaxed it. r²SCAN at 500 eV (PAW, Γ point, dipole correction) then relaxed it for up to 12 steps, towards 0.12 eV/Å. Atoms tagged 0 stayed where the potentials put them, and those tagged 2 moved as one body. The undoped stacks' and crystalline oxides' values were calculated beforehand in the DFT code, with the same PAW files. A threshold shift is the vacuum step of a blank, which is the same stack with a layer of HfO₂, less this stack's. The blank's layer has as many cations as this one. What HSE06 adds to the blank is taken from a blank with eight. No cell was tested for whether bonds still join the silica to the hafnia.", "check_against_measurements": "At this dose the method failed its check. With La, Al and Y, mean shifts from the blank were 0.165 V off, where predicting no shift gives 0.166, though the three came out in the measured order. From the stack with no layer, which wasn't the check's zero, they were 0.05 V off. The measured values were interpolated or scaled from other doses, and the other elements and quantities are unchecked at this one. Measured with Sr alone, in other stacks: the most negative of five caps of unknown dose (Kirsch et al., Applied Physics Letters, 2008), whose shifts were 0.25 to 0.6 V in size (Sivasubramani et al., VLSI Symposium 2007).", "limits": "There is no silicon channel, gate metal or fixed charge, and the layer was put at the interface by hand. The potentials have no explicit long-range electrostatics. PET-MAD's energies favour large dipoles more than r²SCAN's do, so it probably exaggerates differences between layers. The slab's free faces can set its gap. The melt's height is fixed by an assumed volume for each oxide, which the added thickness mostly repeats.", "note": "This is one small glass. Its step scatters from glass to glass by 0.6 to 1.2 V, depending on the layer, so only the mean of many is a prediction. A state's shares are as the DFT code divides it among the atoms, and another division would give other shares.", "zero_of_the_shifts": "The blank only adds HfO₂ to HfO₂, which should shift nothing, yet its vacuum step lies 0.21 ± 0.05 V from that of the stack with no layer, for an unknown cause. So the zero of these shifts is unsure by about that much, and those from the blank were mostly more negative than the measured ones.", "threshold_shift_of_all_cells_V": {"mean": -0.639, "standard_error": 0.076, "cells": 128, "mean_from_the_stack_with_no_layer": -0.425}, "r2SCAN": {"vacuum_step_hafnia_less_silica_eV": -0.849, "slab_gap_eV": 4.282, "highest_filled_state_shares": {"O": 0.95, "Si": 0.0, "Hf": 0.05, "Sr": 0.0}, "lowest_empty_state_shares": {"O": 0.39, "Si": 0.0, "Hf": 0.61, "Sr": 0.0}, "threshold_shift_V": -0.211, "largest_force_left_eV_per_angstrom": 0.113, "dopants": {"Sr": {"effective_coordination_number": 5.0, "oxygen_bond_angstrom": 2.537, "share_of_its_oxygens_on_Si": 0.56, "share_of_its_oxygens_on_Hf": 0.56}}, "Si_O_Si_bridges": 43, "oxygens_on_one_Si": 9, "O_O_bonds": 0}, "structure_from_the_learned_potentials": {"cell_angstrom": [10.5, 10.5, 28.0], "elements": "O O Si O O O O Si Si O O Si O O O Si O O Si Si Si O O Si O O O Si O O Si Si O O O O O Si Si O O O Si Si O O Si O O Si O O O O O O O O O Si O Si Si O O O O Si Si O O Si Hf O O O Hf Hf O O O Hf O Hf O Hf Hf O O Hf Hf O O O O Hf O O O O Hf Hf O Hf Hf O O O O O O O O O Hf Hf Hf Hf O O O O O Hf O O Hf O O O O Hf O O O Hf Hf O O O Hf O O O O Sr O O Sr Sr Sr O", "tags": "10001011101011000110110111110011001110110101000100010101111001010000100011221212111121222222212221121212211211221112122212211111111212221122122111111111", "positions_angstrom": [[8.478, 3.106, 13.096], [0.514, 7.755, 8.099], [7.578, 5.099, 6.137], [5.448, 2.96, 7.492], [9.965, 0.168, 11.168], [6.96, 9.418, 5.92], [9.027, 8.126, 11.69], [8.366, 3.722, 11.657], [2.548, 0.597, 9.525], [1.35, 4.02, 5.553], [4.577, 9.361, 12.749], [0.034, 3.964, 6.537], [1.202, 1.548, 9.814], [9.304, 1.638, 15.111], [3.249, 5.728, 5.783], [6.077, 6.374, 8.391], [7.47, 6.648, 5.564], [10.162, 6.397, 10.06], [10.069, 1.381, 10.111], [3.808, 7.034, 6.547], [5.386, 2.778, 11.103], [6.191, 1.517, 10.52], [5.039, 7.69, 5.718], [8.741, 9.725, 11.714], [2.018, 5.356, 11.802], [9.26, 2.763, 10.6], [7.55, 9.896, 10.652], [5.948, 5.716, 11.349], [6.71, 7.757, 7.824], [0.316, 5.029, 7.729], [6.329, 0.05, 9.835], [3.97, 9.284, 11.289], [4.504, 6.445, 7.921], [2.979, 3.756, 7.624], [3.785, 9.199, 15.463], [2.934, 0.08, 11.028], [8.729, 5.292, 11.675], [4.164, 3.02, 8.448], [9.633, 6.635, 11.574], [0.134, 6.63, 12.875], [4.05, 3.232, 5.3], [2.111, 6.089, 9.347], [5.555, 2.891, 5.885], [1.374, 5.594, 13.283], [9.461, 0.794, 8.731], [3.743, 1.508, 8.857], [9.966, 0.881, 7.202], [3.087, 7.895, 11.06], [0.534, 10.145, 6.889], [2.902, 4.169, 6.033], [2.411, 9.718, 8.629], [6.48, 6.303, 9.939], [6.595, 4.036, 5.373], [6.646, 3.979, 11.29], [0.008, 2.388, 6.925], [8.485, 10.298, 13.222], [5.063, 9.548, 10.074], [0.743, 4.174, 13.819], [4.354, 5.678, 11.074], [0.559, 6.25, 8.74], [9.084, 4.483, 5.972], [9.661, 0.252, 14.364], [1.488, 8.949, 7.543], [4.591, 3.561, 9.894], [8.576, 0.774, 6.392], [6.12, 1.372, 5.71], [6.996, 5.216, 7.673], [7.029, 0.372, 6.646], [2.891, 6.284, 10.772], [2.605, 8.134, 6.657], [6.599, 0.377, 8.271], [6.583, 7.89, 6.2], [3.247, 2.118, 16.971], [2.251, 9.073, 19.117], [6.489, 5.551, 22.691], [1.57, 0.303, 20.885], [5.922, 3.873, 18.93], [2.681, 9.05, 21.167], [10.311, 9.244, 18.449], [9.346, 3.801, 20.687], [5.099, 8.915, 18.517], [9.523, 3.585, 14.818], [4.71, 3.617, 17.393], [0.753, 3.765, 18.524], [4.046, 2.053, 22.656], [6.12, 7.206, 18.386], [0.094, 0.3, 22.273], [4.1, 0.304, 20.691], [9.295, 2.053, 22.647], [2.684, 2.053, 21.176], [7.93, 5.55, 21.164], [9.293, 5.556, 22.643], [6.49, 9.046, 22.692], [10.307, 2.005, 18.622], [1.237, 2.051, 22.7], [5.345, 0.297, 22.276], [4.097, 3.8, 20.692], [2.382, 7.371, 17.186], [2.355, 2.101, 19.054], [6.816, 3.798, 20.885], [3.512, 5.523, 17.504], [5.344, 7.298, 22.27], [10.151, 7.254, 16.901], [5.344, 3.799, 22.277], [7.932, 2.05, 21.169], [2.376, 6.369, 14.251], [10.311, 5.576, 18.79], [1.567, 3.801, 20.886], [7.444, 5.259, 18.719], [0.651, 0.217, 13.773], [9.344, 7.3, 20.68], [6.817, 0.299, 20.882], [8.31, 5.004, 15.395], [6.288, 6.351, 12.715], [8.742, 8.976, 17.183], [0.092, 3.801, 22.275], [8.92, 5.648, 17.181], [2.68, 5.552, 21.17], [1.236, 5.553, 22.694], [9.348, 0.304, 20.685], [10.076, 3.959, 16.825], [4.095, 7.298, 20.686], [6.489, 2.047, 22.696], [6.327, 0.164, 18.528], [7.591, 9.013, 19.054], [2.0, 0.324, 17.113], [3.484, 9.328, 17.361], [6.874, 2.082, 19.036], [3.448, 1.894, 15.085], [2.278, 5.597, 19.086], [9.589, 9.536, 15.461], [0.092, 7.3, 22.267], [4.632, 0.687, 17.497], [1.563, 7.301, 20.875], [4.047, 9.049, 22.642], [7.93, 9.05, 21.162], [0.91, 0.431, 18.818], [7.308, 10.398, 16.878], [6.814, 7.3, 20.874], [1.238, 9.048, 22.692], [0.917, 7.354, 18.587], [9.296, 9.051, 22.637], [4.045, 5.553, 22.647], [2.19, 3.937, 17.046], [4.932, 5.654, 19.005], [4.73, 7.256, 14.27], [4.97, 6.735, 16.759], [7.589, 7.32, 17.013], [2.234, 1.971, 13.049], [5.296, 0.518, 14.414], [1.298, 8.514, 14.895], [4.596, 2.442, 12.414]]}, "structure_after_r2SCAN": {"cell_angstrom": [10.5, 10.5, 28.0], "elements": "O O Si O O O O Si Si O O Si O O O Si O O Si Si Si O O Si O O O Si O O Si Si O O O O O Si Si O O O Si Si O O Si O O Si O O O O O O O O O Si O Si Si O O O O Si Si O O Si Hf O O O Hf Hf O O O Hf O Hf O Hf Hf O O Hf Hf O O O O Hf O O O O Hf Hf O Hf Hf O O O O O O O O O Hf Hf Hf Hf O O O O O Hf O O Hf O O O O Hf O O O Hf Hf O O O Hf O O O O Sr O O Sr Sr Sr O", "tags": "10001011101011000110110111110011001110110101000100010101111001010000100011221212111121222222212221121212211211221112122212211111111212221122122111111111", "positions_angstrom": [[8.352, 2.944, 12.998], [0.514, 7.755, 8.099], [7.578, 5.099, 6.137], [5.448, 2.96, 7.492], [9.93, 0.111, 11.14], [6.96, 9.418, 5.92], [9.001, 8.061, 11.654], [8.314, 3.647, 11.602], [2.558, 0.584, 9.532], [1.35, 4.02, 5.553], [4.623, 9.264, 12.699], [0.034, 3.964, 6.537], [1.204, 1.512, 9.846], [9.22, 1.472, 15.048], [3.249, 5.728, 5.783], [6.077, 6.374, 8.391], [7.47, 6.648, 5.564], [10.146, 6.358, 10.045], [10.064, 1.344, 10.116], [3.808, 7.034, 6.547], [5.323, 2.762, 11.086], [6.116, 1.471, 10.535], [5.039, 7.69, 5.718], [8.697, 9.657, 11.655], [1.962, 5.29, 11.737], [9.248, 2.726, 10.555], [7.524, 9.834, 10.577], [5.945, 5.674, 11.347], [6.71, 7.757, 7.824], [0.316, 5.029, 7.729], [6.289, 0.021, 9.819], [3.971, 9.229, 11.264], [4.504, 6.445, 7.921], [2.979, 3.756, 7.624], [3.589, 8.961, 15.337], [2.94, 0.034, 11.025], [8.72, 5.202, 11.639], [4.164, 3.02, 8.448], [9.593, 6.566, 11.553], [0.094, 6.532, 12.858], [4.05, 3.232, 5.3], [2.113, 6.088, 9.328], [5.555, 2.891, 5.885], [1.295, 5.422, 13.22], [9.461, 0.794, 8.731], [3.743, 1.508, 8.857], [9.966, 0.881, 7.202], [3.045, 7.863, 11.056], [0.534, 10.145, 6.889], [2.902, 4.169, 6.033], [2.411, 9.718, 8.629], [6.448, 6.28, 9.938], [6.595, 4.036, 5.373], [6.602, 3.945, 11.253], [0.008, 2.388, 6.925], [8.376, 10.215, 13.146], [5.029, 9.502, 10.019], [0.601, 4.009, 13.673], [4.333, 5.675, 11.148], [0.559, 6.25, 8.74], [9.084, 4.483, 5.972], [9.559, 0.088, 14.294], [1.488, 8.949, 7.543], [4.587, 3.595, 9.869], [8.576, 0.774, 6.392], [6.12, 1.372, 5.71], [6.996, 5.216, 7.673], [7.029, 0.372, 6.646], [2.868, 6.248, 10.769], [2.605, 8.134, 6.657], [6.599, 0.377, 8.271], [6.583, 7.89, 6.2], [3.037, 1.908, 16.819], [2.02, 8.867, 18.946], [6.242, 5.344, 22.51], [1.323, 0.096, 20.704], [5.689, 3.664, 18.762], [2.434, 8.842, 20.986], [10.085, 9.035, 18.288], [9.1, 3.594, 20.506], [4.888, 8.707, 18.365], [9.393, 3.41, 14.714], [4.499, 3.397, 17.221], [0.558, 3.569, 18.374], [3.8, 1.846, 22.475], [5.895, 6.985, 18.226], [-0.153, 0.092, 22.092], [3.853, 0.096, 20.51], [9.048, 1.845, 22.466], [2.437, 1.845, 20.995], [7.684, 5.343, 20.983], [9.047, 5.348, 22.462], [6.243, 8.838, 22.511], [10.098, 1.812, 18.456], [0.991, 1.844, 22.518], [5.098, 0.09, 22.095], [3.85, 3.592, 20.511], [2.157, 7.171, 17.037], [2.138, 1.893, 18.884], [6.569, 3.591, 20.704], [3.287, 5.314, 17.307], [5.097, 7.09, 22.089], [9.926, 7.04, 16.744], [5.098, 3.592, 22.096], [7.686, 1.842, 20.988], [2.296, 6.104, 14.253], [10.087, 5.376, 18.655], [1.32, 3.594, 20.705], [7.216, 5.057, 18.571], [0.545, 0.014, 13.703], [9.097, 7.092, 20.499], [6.57, 0.092, 20.701], [8.104, 4.764, 15.27], [6.354, 6.277, 12.706], [8.522, 8.749, 17.02], [-0.155, 3.593, 22.094], [8.697, 5.437, 17.044], [2.434, 5.345, 20.989], [0.99, 5.346, 22.512], [9.102, 0.097, 20.504], [9.915, 3.791, 16.682], [3.848, 7.091, 20.505], [6.242, 1.84, 22.515], [6.114, -0.048, 18.35], [7.381, 8.822, 18.867], [1.796, 0.112, 16.95], [3.268, 9.116, 17.226], [6.649, 1.87, 18.854], [3.319, 1.66, 14.958], [2.059, 5.371, 18.898], [9.425, 9.347, 15.346], [-0.155, 7.093, 22.086], [4.434, 0.472, 17.322], [1.317, 7.094, 20.694], [3.8, 8.841, 22.461], [7.684, 8.842, 20.981], [0.684, 0.227, 18.641], [7.046, 10.155, 16.66], [6.568, 7.092, 20.693], [0.992, 8.84, 22.511], [0.688, 7.143, 18.428], [9.049, 8.844, 22.456], [3.798, 5.346, 22.466], [1.986, 3.717, 16.87], [4.697, 5.438, 18.825], [4.64, 7.065, 14.158], [4.759, 6.532, 16.601], [7.368, 7.099, 16.857], [2.151, 1.77, 12.947], [5.234, 0.262, 14.557], [1.125, 8.284, 14.789], [4.462, 2.487, 12.353]]}, "run_times": ["melt and quench of 2 cells with the learned potential PET-MAD, 64 runs (152 atoms): 2,214 to 6,472 s each on 4 vCPUs (AMD EPYC, Intel Xeon).", "r²SCAN relaxation, 128 runs (152 atoms): 79 to 532 s each on 16 vCPUs (AMD EPYC, Intel Xeon).", "HSE06 single point, 4 runs (152 atoms): 392 to 471 s each on 16 vCPUs (AMD EPYC)."]}